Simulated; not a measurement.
{"subject": "A step of wet etching: the Si–O bond of Si(CH₃)₃–OSi(OH)₃, attacked in water by NH₂O⁻, with 3 further water molecules", "context": "The cluster is a free molecule that stands for one site of a silylated oxide or low-k film, with no lattice to hold it. The etchant is met in alkalis with hydroxylamine. Clusters and etchants are crossed systematically, so this needn't be a workable etch, and one step's rate isn't a film's etch rate.", "cluster_smiles": "C[Si:1](C)(C)[O:2][Si](O)(O)O", "etchant_smiles": "[O-:3]N", "numbered_atoms": "1 is the centre, 2 leaves it, and 3 or an atom like it attacks. Protons on N, O, S and halogens are free to move, so the names are of the starting forms.", "total_charge": -1, "method": {"search": "A learned potential (OrbMol-v2), with a correction for the solvent that we fitted to DFT, searched at random for the complexes, intermediates and saddles, with protons passing directly or by way of the other molecules. It kept only paths on which the named etchant breaks the named bond, though a water may bind the centre too, and which leave the cluster's other bonds whole. So an attack by another of the molecules, on another bond or on a capping group may be faster. Most of that search ran on a quicker network that we taught to copy the potential, which then refined the lowest. All structures are closed shells, so no path by way of radicals, or of the solid's own electrons and holes, was searched.", "structures_and_vibrations": "B3LYP-D4 in PySCF, in a C-PCM continuum of water with SMD's radii (but at least 2 Å for metals), then converged the lowest candidates, followed each saddle downhill to both its ends by relaxations in short steps, and gave the vibrations, by differences of its forces. Its basis is def2-SVP on H to F, and def2-TZVP on heavier atoms without the main groups' f functions, with diffuse functions on N, chalcogens and halogens. Every structure, vibration and energy here is from DFT or beyond. ", "energies": "Final energies are single points by PySCF, in the def2-TZVPD basis with density fitting, in SMD's continuum of water at 25 °C, with SMD18's radii for Br and I and at least 2 Å for each metal. Elements past Kr have def2's scalar-relativistic core potentials, and there is no other relativity, no spin–orbit coupling and no counterpoise correction. The second continuum is C-PCM, with 1.2 times the van der Waals radii (1.32 Å for H, and at least 2.4 Å for metals) and no surface tensions. The values in a vacuum are on the same structures. There most ions with two or more negative charges don't bind their last electrons, which only the basis holds in. CCSD(T) is a composite estimate of its basis limit in a vacuum, with ωB97M-V's solvation energy added: Hartree–Fock in quadruple zeta, MP2's correlation extrapolated from triple and quadruple zeta (both by PySCF), and Psi4's DLPNO-CCSD(T) less its local MP2 in triple zeta, with its normal cut-offs, but for a tight one on pairs and looser ones on triples. The bases are jun-cc-pV(n+d)Z for H, B to F and Al to Cl, cc-pwCVnZ for the d block, and aug-cc-pwCVnZ less its highest diffuse shell for the heavier p block, with core potentials from Cu on. The d block's outer cores and the heavier p block's d shells are correlated, and other cores are frozen. On 14 small reactions of ours, the local approximation was 0.014 eV (0.6% of their mean size) from canonical CCSD(T) on average, and at most 0.04 eV (3%), and bound every complex a little too weakly.", "charges_and_bond_orders": "Charges, Wiberg's bond orders (both in intrinsic atomic orbitals) and frontier levels are ωB97M-V's in SMD. Atoms are numbered by their lines in that point's own structure, and angles are in degrees.", "free_energies": "A free energy adds to each method's energy the zero-point and thermal terms of a rigid rotor and harmonic oscillator, with Grimme's free-rotor entropy for soft modes, at 1 mol/L. Each state is the lowest arrangement that was found for it, with no symmetry number or entropy of conformers, so values are for one bond. Changes of conformer and of hydrogen bonds, the moves of protons away from an intermediate's centre or within the reactants' and products' complexes, and a metal's uptake of water are all taken to be fast.", "barriers_and_rates": "The barrier is the largest rise in free energy along the path, from the separate reactants, their complex, or any intermediate that is reached before that rise's top. B3LYP-D4, with estimated thermal terms, judges which minima off the path are so reached. But where such a minimum seemed deep enough to raise the barrier, and its way in lay within about 30 kJ/mol of that top, ωB97M-V at 25 °C settles it for all methods. Every method's barrier is along the path that is lowest by ωB97M-V, which needn't be its own lowest. Rates are Eyring's, with no tunnelling or recrossing. The continuum is that of pure water at 25 °C at every temperature, which is a rough stand-in for a hot or concentrated bath, and its own entropy is counted in the energy. Bringing molecules together costs a gas's entropy here, so a barrier from the separate reactants probably grows too fast with temperature, by roughly 15 kJ/mol in 100 K, and these rates give no reliable activation energy."}, "known_errors": "These calculations missed their check against measurements, in every method. On 31 measured rates of molecules in water, ωB97M-V's barriers are 13 kJ/mol (17%) off on average, which is over a hundredfold in rate. It orders 49 of 53 clearly different pairs of molecules' rates rightly, but its differences are about as far off as the measured ones are large. Against 19 etch rates of Si, Ge and their compounds, each taken as one site's barrier, it's 27 kJ/mol (30%) off, and orders only 16 of 21 clear pairs rightly, so it doesn't predict selectivities. Its 22 activation energies are 30 kJ/mol (51%) too low on average. No molecule tested an oxidation, fluoride's attack on Si, or any bond of Si or Ge but Si–O, and nothing tested HfO₂, ZrO₂, a low-k film or any III–V compound but AlN. For Si–O bonds, ωB97M-V's barriers are 13 kJ/mol (19%) too high on average for four methylsiloxanes with H₃O⁺ and OH⁻, but 30 (30%) too low against six etch rates of silica. In our own tests, three new searches in place of the one, with an earlier and less thorough way of following them up, moved 102 barriers by 4 kJ/mol (6%) on average, 13 of them by over 10, and by at most 26. Converging and vibrating the structures again in a triple-zeta basis on every atom moved 21 smaller cases' barriers by 1.2 kJ/mol (1.4%) on average, and by at most 4. The forces leave out the grid's response. Adding it, on a finer grid, moved 34 structures' free energies by 0.3 kJ/mol on average (0.4% of a typical barrier), and by at most 3.", "separate_reactants": {"about": "The zero of every level is the cluster alone at 1 mol/L, and the etchant together with its waters at 1 mol/L, each in the continuum. The etchant's waters are arranged as in a further search, for forms with fewer hydrogen bonds, whose softer vibrations lower the free energy. ", "cluster": {"centre": "Si2", "centre's_charge": 1.6, "centre's_neighbours": [{"atoms": "Si2–O5", "group": "O(Si), which leaves", "length_ang": 1.676, "bond_order": 0.69, "charge": -1.01, "hydrogen_bonds_accepted": 0}, {"atoms": "Si2–C1", "group": "CH₃", "length_ang": 1.861, "bond_order": 0.84, "charge": -0.91, "angle_from_the_leaving_atom": 106}, {"atoms": "Si2–C3", "group": "CH₃", "length_ang": 1.864, "bond_order": 0.83, "charge": -0.92, "angle_from_the_leaving_atom": 108}, {"atoms": "Si2–C4", "group": "CH₃", "length_ang": 1.864, "bond_order": 0.83, "charge": -0.92, "angle_from_the_leaving_atom": 108}], "highest_filled_eV": -10.325, "lowest_empty_eV": 0.655, "imaginary_modes_counted_as_real_per_cm": ["32i"]}, "etchant_with_its_waters": {"molecules": "H₂NO⁻ + 3 H₂O", "highest_filled_eV": -8.154, "imaginary_modes_counted_as_real_per_cm": ["20i"]}}, "mechanism": "associative: the centre takes a new group, and the bond breaks afterwards", "lowest_path_found": [{"point": "the reactants' complex", "molecules": "Si₂C₃H₁₁O₄⁻ + H₃NO + 3 H₂O", "free_energy_at_25_C_kJ_per_mol": {"ωB97M-V": -17.2, "PBE0-D3(BJ)": -22.1, "r²SCAN-D4": -22.3, "LC-ωPBE-D3(BJ)": -16.0, "ωB97M-V in C-PCM": -19.2}, "energy_without_thermal_terms_by_ωB97M-V_kJ_per_mol": -100.6, "centre": "Si2", "centre's_charge": 1.59, "centre's_neighbours": [{"atoms": "Si2–O5", "group": "O(Si), which leaves", "length_ang": 1.661, "bond_order": 0.73, "charge": -1.01, "hydrogen_bonds_accepted": 0}, {"atoms": "Si2–C1", "group": "CH₃", "length_ang": 1.866, "bond_order": 0.83, "charge": -0.91, "angle_from_the_leaving_atom": 107}, {"atoms": "Si2–C3", "group": "CH₃", "length_ang": 1.867, "bond_order": 0.82, "charge": -0.91, "angle_from_the_leaving_atom": 108}, {"atoms": "Si2–C4", "group": "CH₃", "length_ang": 1.868, "bond_order": 0.82, "charge": -0.91, "angle_from_the_leaving_atom": 110}]}, {"point": "saddle 1", "what": "Between the two ends of its descents, Si2–O10 forms.", "unstable_mode_per_cm": "77i", "that_mode_mostly_changes": ["Si2–O10"], "free_energy_at_25_C_kJ_per_mol": {"ωB97M-V": 73.5, "PBE0-D3(BJ)": 80.2, "r²SCAN-D4": 75.2, "LC-ωPBE-D3(BJ)": 80.7, "ωB97M-V in C-PCM": 86.9}, "energy_without_thermal_terms_by_ωB97M-V_kJ_per_mol": 2.4, "centre": "Si2", "centre's_charge": 1.53, "centre's_neighbours": [{"atoms": "Si2–O5", "group": "O(Si), which leaves", "length_ang": 1.75, "bond_order": 0.58, "charge": -1.01, "hydrogen_bonds_accepted": 1}, {"atoms": "Si2–C1", "group": "CH₃", "length_ang": 1.873, "bond_order": 0.84, "charge": -0.89, "angle_from_the_leaving_atom": 100}, {"atoms": "Si2–C3", "group": "CH₃", "length_ang": 1.87, "bond_order": 0.85, "charge": -0.88, "angle_from_the_leaving_atom": 100}, {"atoms": "Si2–C4", "group": "CH₃", "length_ang": 1.87, "bond_order": 0.84, "charge": -0.89, "angle_from_the_leaving_atom": 98}, {"atoms": "Si2–O10", "group": "O(N)", "length_ang": 2.635, "bond_order": 0.13, "charge": -0.73, "hydrogen_bonds_accepted": 1, "angle_from_the_leaving_atom": 176}]}, {"point": "intermediate 1", "what": "an adduct", "molecules": "Si₂C₃H₁₄NO₅⁻ + 3 H₂O", "free_energy_at_25_C_kJ_per_mol": {"ωB97M-V": 48.4, "PBE0-D3(BJ)": 58.4, "r²SCAN-D4": 55.2, "LC-ωPBE-D3(BJ)": 57.7, "ωB97M-V in C-PCM": 56.6}, "energy_without_thermal_terms_by_ωB97M-V_kJ_per_mol": -24.4, "centre": "Si2", "centre's_charge": 1.5, "centre's_neighbours": [{"atoms": "Si2–O5", "group": "O(Si), which leaves", "length_ang": 1.942, "bond_order": 0.39, "charge": -1.03, "hydrogen_bonds_accepted": 1}, {"atoms": "Si2–C1", "group": "CH₃", "length_ang": 1.897, "bond_order": 0.81, "charge": -0.88, "angle_from_the_leaving_atom": 90}, {"atoms": "Si2–C3", "group": "CH₃", "length_ang": 1.89, "bond_order": 0.82, "charge": -0.87, "angle_from_the_leaving_atom": 88}, {"atoms": "Si2–C4", "group": "CH₃", "length_ang": 1.891, "bond_order": 0.82, "charge": -0.87, "angle_from_the_leaving_atom": 88}, {"atoms": "Si2–O10", "group": "O(N)", "length_ang": 1.902, "bond_order": 0.45, "charge": -0.64, "hydrogen_bonds_accepted": 1, "angle_from_the_leaving_atom": 176}], "imaginary_modes_counted_as_real_per_cm": ["9i"]}, {"point": "saddle 2", "what": "Between the two ends of its descents, Si2–O5 breaks.", "unstable_mode_per_cm": "70i", "that_mode_mostly_changes": ["Si2–O5"], "free_energy_at_25_C_kJ_per_mol": {"ωB97M-V": 62.9, "PBE0-D3(BJ)": 75.1, "r²SCAN-D4": 70.4, "LC-ωPBE-D3(BJ)": 75.1, "ωB97M-V in C-PCM": 65.6}, "energy_without_thermal_terms_by_ωB97M-V_kJ_per_mol": -15.4, "centre": "Si2", "centre's_charge": 1.52, "centre's_neighbours": [{"atoms": "Si2–O5", "group": "O(Si), which leaves", "length_ang": 2.276, "bond_order": 0.22, "charge": -1.05, "hydrogen_bonds_accepted": 1}, {"atoms": "Si2–C1", "group": "CH₃", "length_ang": 1.88, "bond_order": 0.83, "charge": -0.88, "angle_from_the_leaving_atom": 84}, {"atoms": "Si2–C3", "group": "CH₃", "length_ang": 1.882, "bond_order": 0.83, "charge": -0.88, "angle_from_the_leaving_atom": 82}, {"atoms": "Si2–C4", "group": "CH₃", "length_ang": 1.883, "bond_order": 0.83, "charge": -0.88, "angle_from_the_leaving_atom": 85}, {"atoms": "Si2–O10", "group": "O(N)", "length_ang": 1.798, "bond_order": 0.54, "charge": -0.64, "hydrogen_bonds_accepted": 1, "angle_from_the_leaving_atom": 174}]}, {"point": "the products' complex", "molecules": "SiC₃H₁₁NO + SiH₃O₄⁻ + 3 H₂O", "free_energy_at_25_C_kJ_per_mol": {"ωB97M-V": 17.1, "PBE0-D3(BJ)": 17.0, "r²SCAN-D4": 14.1, "LC-ωPBE-D3(BJ)": 23.5, "ωB97M-V in C-PCM": 25.7}, "energy_without_thermal_terms_by_ωB97M-V_kJ_per_mol": -63.7, "centre": "Si2", "centre's_charge": 1.57, "centre's_neighbours": [{"atoms": "Si2–O5", "group": "OH(Si), which leaves", "length_ang": 4.095, "bond_order": 0, "charge": -0.97, "hydrogen_bonds_accepted": 0}, {"atoms": "Si2–C1", "group": "CH₃", "length_ang": 1.862, "bond_order": 0.83, "charge": -0.91}, {"atoms": "Si2–C3", "group": "CH₃", "length_ang": 1.862, "bond_order": 0.84, "charge": -0.91}, {"atoms": "Si2–C4", "group": "CH₃", "length_ang": 1.859, "bond_order": 0.85, "charge": -0.9}, {"atoms": "Si2–O10", "group": "O(N)", "length_ang": 1.707, "bond_order": 0.67, "charge": -0.63, "hydrogen_bonds_accepted": 1}]}], "barrier": {"at_25_C_kJ_per_mol": {"ωB97M-V": 90.7, "PBE0-D3(BJ)": 102.3, "r²SCAN-D4": 97.5, "LC-ωPBE-D3(BJ)": 96.6, "ωB97M-V in C-PCM": 106.1}, "range_over_the_methods_kJ_per_mol": 15.4, "that_range_as_percent_of_ωB97M-V's_barrier": 17, "by_ωB97M-V_it_runs": "from the reactants' complex to saddle 1", "its_parts_by_ωB97M-V_kJ_per_mol": {"energy_in_a_vacuum": 113.4, "the_continuum": -10.4, "zero_point_energy": -9.8, "thermal_enthalpy": 2.1, "minus_T_times_entropy": -4.5}, "the_same_rise_by_the_structures'_B3LYP-D4_kJ_per_mol": 111.9}, "rates": [{"celsius": 25, "barrier_by_ωB97M-V_kJ_per_mol": 90.7, "log10_of_the_rate_per_second_with_1_mol_per_L_of_etchant": {"ωB97M-V": -3.1, "PBE0-D3(BJ)": -5.1, "r²SCAN-D4": -4.3, "LC-ωPBE-D3(BJ)": -4.1, "ωB97M-V in C-PCM": -5.8}, "log10_of_the_dilute_rate_constant_from_the_separate_reactants_by_ωB97M-V_L_per_mol_s": -0.1}, {"celsius": 80, "barrier_by_ωB97M-V_kJ_per_mol": 90.0, "log10_of_the_rate_per_second_with_1_mol_per_L_of_etchant": {"ωB97M-V": -0.4, "PBE0-D3(BJ)": -2.1, "r²SCAN-D4": -1.4, "LC-ωPBE-D3(BJ)": -1.3, "ωB97M-V in C-PCM": -2.7}}], "net_reaction": {"about": "That bond's reaction with the neutral reagent, between separate molecules in the continuum with no explicit water, each at 1 mol/L but for water, which is pure. Against eight measured equilibria, ωB97M-V's net reactions are 28 kJ/mol (109%) too favourable for the four in which HF replaces a borate's OH, and 6 (47%) off on average for the rest.", "smiles": "C[Si](C)(C)O[Si](O)(O)O + NO >> C[Si](C)(C)ON + O[Si](O)(O)O", "free_energy_at_25_C_kJ_per_mol": {"ωB97M-V": 15.8, "PBE0-D3(BJ)": 17.8, "r²SCAN-D4": 14.6, "LC-ωPBE-D3(BJ)": 19.8, "CCSD(T)": 15.9, "ωB97M-V in C-PCM": 19.0}, "energy_without_thermal_terms_by_ωB97M-V_kJ_per_mol": 22.4}, "other_saddles_or_held_points": {"about": "These are the structures' own B3LYP-D4 energies, with no thermal terms, above the reactants' complex. None is on the paths above.", "list": [{"between": ["the reactants' complex", "the products' complex"], "is_a_saddle": true, "energy_kJ_per_mol": 125.2, "changing_bonds_ang": ["Si–O 1.95", "Si–O 1.81"]}]}, "starts_in_the_search": 9617, "series": ["Si–OSi(OH)₃, with OH or CH₃ on the centre, in which what changes is the number of CH₃ groups on the centre", "Si(CH₃)₃–OSi(OH)₃ with each etchant"], "structures_ang": {"the separate cluster": ["C 0.528 1.488 2.069", "Si 0.647 0.422 0.548", "C 1.447 1.340 -0.864", "C 1.530 -1.180 0.903", "O -0.928 0.057 0.106", "Si -1.859 -0.747 -0.932", "O -2.754 -1.910 -0.203", "O -0.844 -1.360 -2.069", "O -3.027 0.198 -1.583", "H 0.018 0.955 2.888", "H -0.031 2.415 1.860", "H 1.535 1.771 2.421", "H 0.890 2.262 -1.099", "H 1.481 0.718 -1.773", "H 2.481 1.623 -0.605", "H 1.024 -1.739 1.708", "H 1.561 -1.822 0.007", "H 2.569 -0.990 1.221", "H -2.290 -2.606 0.285", "H -1.220 -1.874 -2.798", "H -2.757 0.979 -2.088"], "the reactants' complex": ["C -3.482 0.319 -0.207", "Si -1.978 0.242 0.894", "C -2.308 1.068 2.535", "C -1.445 -1.529 1.153", "O -0.768 1.079 0.121", "Si 0.857 1.076 -0.124", "O 1.202 2.531 -0.820", "O 1.601 1.093 1.355", "O 1.329 -0.145 -1.047", "O 3.010 0.543 -2.926", "N 2.959 1.969 -2.868", "O 2.171 -1.356 2.482", "O -0.510 -1.187 -2.675", "O 2.012 -2.438 -0.002", "H -3.787 1.363 -0.392", "H -4.334 -0.208 0.254", "H -3.278 -0.154 -1.182", "H -1.408 1.048 3.171", "H -3.120 0.553 3.077", "H -2.605 2.120 2.397", "H -1.216 -2.020 0.194", "H -0.547 -1.584 1.788", "H -2.246 -2.103 1.649", "H 1.858 2.449 -1.574", "H 1.773 0.224 1.792", "H -1.373 -0.866 -2.376", "H 3.925 2.285 -2.743", "H 2.677 2.285 -3.801", "H 1.434 -1.675 3.024", "H 2.371 0.240 -2.203", "H 2.101 -1.861 1.629", "H 0.149 -0.773 -2.046", "H 1.247 -3.023 -0.104", "H 1.731 -1.563 -0.425"], "saddle 1": ["C 0.134 1.058 1.122", "Si 0.224 -0.362 -0.097", "C 0.553 -2.051 0.635", "C -0.818 -0.275 -1.648", "O 1.780 -0.032 -0.826", "Si 2.652 1.251 -1.272", "O 3.794 0.819 -2.367", "O 3.449 1.951 -0.020", "O 1.735 2.422 -1.966", "O -2.182 -0.891 0.837", "N -2.302 -1.091 2.246", "O -3.290 1.305 0.268", "O 2.603 -2.360 -2.187", "O -4.159 0.783 2.928", "H 1.060 1.083 1.722", "H -0.718 0.999 1.810", "H 0.064 2.015 0.579", "H 0.088 -2.166 1.624", "H 1.636 -2.219 0.746", "H 0.151 -2.842 -0.019", "H -0.362 -0.924 -2.414", "H -0.809 0.754 -2.045", "H -1.860 -0.584 -1.504", "H 4.362 0.060 -2.167", "H 2.946 2.173 0.778", "H 1.035 2.152 -2.579", "H -1.378 -0.925 2.666", "H -2.476 -2.090 2.401", "H -2.805 0.398 0.504", "H -2.583 1.963 0.211", "H 2.716 -2.093 -3.111", "H 2.317 -1.541 -1.729", "H -4.063 1.229 2.062", "H -3.494 0.030 2.812"], "intermediate 1": ["C 0.275 1.189 1.138", "Si -0.036 -0.371 0.104", "C 0.595 -2.029 0.757", "C -0.846 -0.242 -1.600", "O 1.687 -0.144 -0.762", "Si 2.641 1.061 -1.183", "O 3.728 0.606 -2.342", "O 3.568 1.667 0.042", "O 1.852 2.369 -1.815", "O -1.782 -0.606 0.823", "N -1.934 -0.802 2.224", "O -3.477 1.349 0.203", "O 2.206 -2.314 -2.361", "O -4.558 -0.011 2.544", "H 1.199 1.091 1.732", "H -0.539 1.454 1.829", "H 0.410 2.051 0.464", "H -0.117 -2.580 1.389", "H 1.524 -1.887 1.332", "H 0.847 -2.679 -0.096", "H -0.365 -0.948 -2.295", "H -0.684 0.768 -2.012", "H -1.927 -0.440 -1.599", "H 4.132 -0.269 -2.252", "H 3.115 1.897 0.867", "H 1.106 2.183 -2.405", "H -1.289 -0.167 2.709", "H -1.600 -1.747 2.440", "H -2.804 0.634 0.411", "H -3.036 2.179 0.437", "H 2.267 -1.950 -3.256", "H 1.986 -1.534 -1.790", "H -4.521 0.598 1.781", "H -3.625 -0.377 2.542"], "saddle 2": ["C -1.977 0.937 -0.220", "Si -0.469 0.145 -1.016", "C -0.309 -1.730 -1.012", "C 1.059 1.223 -1.236", "O 0.245 -0.089 1.133", "Si 1.681 -0.182 1.792", "O 1.719 -0.884 3.285", "O 2.703 -1.100 0.853", "O 2.416 1.297 2.040", "O -1.046 0.153 -2.719", "N -1.313 1.456 -3.261", "O 0.574 -1.081 -4.472", "O -0.450 -0.364 4.892", "O -1.707 -1.008 2.594", "H -1.711 1.587 0.627", "H -2.650 0.152 0.161", "H -2.540 1.533 -0.953", "H -0.674 -2.180 -1.948", "H -0.881 -2.159 -0.175", "H 0.741 -2.026 -0.871", "H 1.975 0.641 -1.051", "H 1.051 2.068 -0.531", "H 1.125 1.636 -2.254", "H 1.001 -0.642 3.919", "H 3.630 -1.129 1.131", "H 2.413 1.901 1.283", "H -0.650 1.572 -4.033", "H -2.231 1.372 -3.708", "H -0.020 -0.661 -3.792", "H 1.385 -1.291 -3.988", "H -1.041 -0.546 4.113", "H -0.571 0.577 5.090", "H -2.505 -0.523 2.341", "H -0.974 -0.652 1.987"], "the products' complex": ["C -1.807 -1.585 -0.676", "Si -2.124 0.087 -1.431", "C -3.468 0.993 -0.515", "C -2.449 -0.037 -3.257", "O 0.135 -0.341 1.958", "Si 1.444 -1.315 1.673", "O 2.262 -1.463 3.106", "O 2.331 -0.782 0.465", "O 0.902 -2.881 1.482", "O -0.710 1.043 -1.388", "N -0.268 1.479 -0.090", "O 3.293 1.594 0.888", "O 1.616 -0.503 -2.066", "O 3.627 0.925 3.521", "H -0.915 -2.059 -1.117", "H -2.672 -2.243 -0.868", "H -1.666 -1.519 0.412", "H -4.412 0.426 -0.574", "H -3.215 1.113 0.551", "H -3.643 1.993 -0.946", "H -1.606 -0.521 -3.778", "H -3.351 -0.645 -3.438", "H -2.610 0.957 -3.705", "H 2.764 -0.652 3.353", "H 0.712 1.738 -0.239", "H 0.268 -3.018 0.763", "H 0.805 0.036 -2.009", "H -0.758 2.362 0.090", "H 4.124 1.670 0.398", "H 2.931 0.668 0.669", "H 3.557 1.268 2.592", "H 1.873 -0.637 -1.106", "H -0.087 0.296 1.223", "H 3.119 1.551 4.058"]}, "run_times": ["search by a learned potential (OrbMol-v2) plus a model of solvation (34 atoms): 961 s on 32 vCPUs (AMD EPYC).", "convergence of saddles, with the descents to their ends, by B3LYP-D4 in C-PCM water, in PySCF, 3 runs (34 atoms): 970 to 2,436 s each on 16 vCPUs (AMD EPYC, Intel Xeon).", "relaxation of the lowest candidates by B3LYP-D4 in C-PCM water, in PySCF, 4 runs (34 atoms): 77 to 1,210 s each on 16 vCPUs (AMD EPYC).", "vibrations by B3LYP-D4 in C-PCM water, in PySCF, 5 runs (34 atoms): 727 to 1,238 s each on 32 vCPUs (AMD EPYC, Intel Xeon).", "def2-TZVPD single points in PySCF, in four functionals in SMD water, and in ωB97M-V also in C-PCM and a vacuum, 6 runs (34 atoms): 808 to 1,002 s each on 8 vCPUs (AMD EPYC, Intel Xeon).", "search by a learned potential (OrbMol-v2) plus a model of solvation, 3 runs (13 to 21 atoms): 185 to 305 s each on 16 vCPUs (AMD EPYC).", "relaxation of the lowest candidates by B3LYP-D4 in C-PCM water, in PySCF (21 atoms): 327 s on 8 vCPUs (AMD EPYC).", "vibrations by B3LYP-D4 in C-PCM water, in PySCF, 2 runs (17 to 21 atoms): 121 to 338 s each on 16 vCPUs (AMD EPYC).", "relaxation of the lowest candidates by B3LYP-D4 in C-PCM water, in PySCF, 4 runs (5 to 17 atoms): 22 to 147 s each on 4 vCPUs (AMD EPYC).", "vibrations by B3LYP-D4 in C-PCM water, in PySCF, 3 runs (5 to 13 atoms): 15 to 181 s each on 4 vCPUs (AMD EPYC).", "search by a learned potential (OrbMol-v2) plus a model of solvation, 2 runs (5 to 9 atoms): 72 to 208 s each on 4 vCPUs (AMD EPYC).", "def2-TZVPD single points in PySCF, in four functionals in SMD water, and in ωB97M-V also in C-PCM and a vacuum, 5 runs (5 to 21 atoms): 28 to 441 s each on 4 vCPUs (AMD EPYC, Intel Xeon)."]}